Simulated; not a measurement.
{"formula": "Na2Ni5O10", "space_group": "P-1", "property": "magnetic ground state among collinear orders", "method": {"name": "r²SCAN+U (U = 2.4 eV on Ni)", "program": "dft", "known_error": "On oxides and halides with a U in our tests, it told rightly whether a magnet has a net moment or is an antiferromagnet in 158 of 184, missed measured ordered moments by 0.3 μB on average, and gave an order to 10 of 11 that really have none. Its competing phases and elements may have used any of our builds. Put on one zero, their energies agreed within 0.13 meV per atom in nine of ten, but about one magnetic run in fifty ended in another state."}, "notes": ["The moments are spins alone, and a site's is that within a sphere whose radius is about 0.4 of its atom's shortest bond.", "A label such as Ni1 counts that element's sites, in the structure's order.", "In our tests on oxides of divalent Mn or Ni, the gap in r²SCAN with a U was mostly too narrow, by up to 1.8 eV."], "caution": "Some of these results are doubtful; see the notes after them.", "structure": {"cell": {"a": 4.857, "b": 6.48, "c": 7.018, "alpha": 113.21, "beta": 96.38, "gamma": 104.73}, "sites": [["Na", "2i", 0.3648, 0.2637, 0.7678], ["Ni", "1a", 0, 0, 0], ["Ni", "2i", 0.2007, 0.404, 0.3996], ["Ni", "2i", 0.3992, 0.7973, 0.7994], ["O", "2i", 0.0917, 0.8868, 0.7145], ["O", "2i", 0.1094, 0.4941, 0.6682], ["O", "2i", 0.312, 0.3255, 0.1409], ["O", "2i", 0.3376, 0.8947, 0.0727], ["O", "2i", 0.4957, 0.7022, 0.5312]], "relaxed_in": "r²SCAN+U (U = 2.4 eV on Ni)", "starting_structure": "a calculated one from the Materials Project"}, "values": {"magnetic_order": "antiferromagnetic", "kind_of_order_is_decided_in_this_method": true, "net_moment_μB_per_formula_unit": 0.0, "site_moments_μB": {"Ni1": [1.64, -1.64], "Ni2": [0.11, -0.11], "O1": [0.07, -0.07], "O3": [0.07, -0.07], "O4": [0.05, -0.05]}, "list_of_orders": [{"order": "the ground state's order (spins opposed in all of the Ni1–Ni1 pairs at 4.86 Å, none at 6.48 Å and all at 7.02 Å)", "energy_meV_per_magnetic_atom": -5.0}, {"order": "spins opposed in all of the Ni1–Ni1 pairs at 4.86 Å, all at 6.48 Å and none at 7.02 Å", "energy_meV_per_magnetic_atom": -5.0}, {"order": "spins opposed in all of the Ni1–Ni1 pairs at 4.86 Å, all at 6.48 Å and all at 7.02 Å", "energy_meV_per_magnetic_atom": -4.9}, {"order": "spins opposed in all of the Ni1–Ni1 pairs at 4.86 Å, none at 6.48 Å and none at 7.02 Å", "energy_meV_per_magnetic_atom": -4.8}, {"order": "parallel spins", "energy_meV_per_magnetic_atom": 0}]}, "ground_state": {"method": "r²SCAN+U", "program": "dft", "energy_above_hull_meV_per_atom": 19}, "notes_on_the_results": {"notes": ["By their coarse meshes of k-points, the list's energies can be several meV off.", "Spins are opposed in all of the Ni1–Ni1 pairs at 4.86 Å and in none at 6.48 Å. The spins form alternating (1 0 −1) layers, 4.2 Å apart.", "This is the lowest state found from nine collinear starts. The list's distances and energies, per magnetic atom, are from rougher runs with fewer k-points, on the structure relaxed from parallel spins. With the full k-points, and relaxed only where that promised a gain, this state lies 5.0 meV per magnetic atom below parallel spins. Relaxing this order promised next to no gain, so its structure is the one to which the parallel start relaxed. The list leaves out further states, from −1.7 up. The atoms that count as magnetic here are 1/5 of the Ni."]}}